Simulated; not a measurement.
{"formula": "Zn2SnGeAs4", "space_group": "I-4", "property": "band gap", "method": {"name": "HSE06, without phonons or spin–orbit coupling, but for the values that name the coupling", "program": "dft"}, "notes": ["The change that spin–orbit coupling makes to the gap is from HSE06 made self-consistent with it.", "In our tests on 16 gaps under 4 eV, HSE06 with the coupling was 0.2 eV narrower than measured on average, and it can be 1 eV narrower in an ionic crystal."], "structure": {"cell": {"a": 5.767, "c": 11.492}, "sites": [["Zn", "2a", 0, 0, 0], ["Zn", "2c", 0, 0.5, 0.25], ["Sn", "2b", 0, 0, 0.5], ["Ge", "2d", 0, 0.5, 0.75], ["As", "8g", 0.236, 0.2392, 0.8698]], "relaxed_in": "r²SCAN", "starting_structure": "a calculated one from the Open Quantum Materials Database"}, "values": {"band_gap_eV": 0.88, "gap_type": "direct", "valence_top_at": "Γ", "conduction_bottom_at": "Γ", "least_direct_gap_eV": 0.88, "band_gap_with_spin_orbit_eV": 0.76, "least_direct_gap_with_spin_orbit_eV": 0.76}, "ground_state": {"method": "r²SCAN", "program": "dft", "energy_above_hull_meV_per_atom": 6, "band_gap_eV": 0.48, "band_gap_with_spin_orbit_eV": 0.38, "magnetic_order": "none"}, "notes_on_the_results": {"on_the_method": {"known_error": "In our tests on 27 semiconductors to which it gave under 1 eV, HSE06 missed the measured gap by 0.2 eV on average."}}, "run_times": {"this_property": ["HSE06 single point with band energies (8 atoms, 75 k-points, bands at 3 k-points): 50 s on 16 vCPUs (AMD EPYC).", "HSE06 single point (8 atoms, 16 k-points): 16 s on 16 vCPUs (AMD EPYC).", "HSE06+SOC single point (8 atoms, 16 k-points): 72 s on 16 vCPUs (Intel Xeon).", "Together these used 37 vCPU-minutes."]}}